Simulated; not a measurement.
{"title": "On bare hexagonal La₂O₃(0001), one La atom takes 3 Cl and then 1 CO", "sort": "ligand addition", "process": "A model of a step in thermal atomic layer etching. Materials and reagents are varied systematically, so this pair needn't be a known or workable etch.", "surface": "bare hexagonal La₂O₃(0001). The reacting atom is one of the top La atoms, chosen for its low coordination. It starts with 6 O as neighbours.", "notation": "Each energy is that of its equation's right side less the left, so it's negative where energy is released. What isn't in square brackets is a gas.", "series": [{"series": "On oxides, a metal atom takes 3 Cl and then 1 CO", "what_changes": "the surface", "here": "bare hexagonal La₂O₃(0001)"}, {"series": "On bare hexagonal La₂O₃(0001), one La atom takes 3 Cl and then 1 of a neutral base", "what_changes": "the ligand", "here": "CO"}, {"series": "On bare hexagonal La₂O₃(0001), one La atom takes 3 Cl and then one CO after another", "what_changes": "their number", "here": 1}], "method": {"slab": "The slab was cut from the bulk crystal, with 2 layers of five planes, of which the lowest is held. Its back is bare and relaxed. For this record DFT relaxed all but the 45 held atoms of the slab's 90 (La₃₆O₅₄), in a periodic cell of 11.79 by 11.79 Å at 120° (1.20 nm²) that is 30 Å high.", "dft": "Plane-wave PAW DFT in our DFT code, with a cutoff of 570 eV (around which the plane waves fade out), a 2×2 mesh of k-points shifted from Γ by 0.5 and 0.5 of a step, Gaussian smearing of 0.02 eV and a dipole correction. Each gas is one molecule in a box, at the same cutoff. Structures were converged on r²SCAN+rVV10's own forces, to 0.03 eV/Å unless a doubt says otherwise, by our optimiser, in which a learned potential only chooses the next point. Each energy is then a single point with a search for lower electronic states, magnetic ones included. The values in HSE06-D3(BJ), rev-vdW-DF2, RPBE and ωB97M-V are such single points on r²SCAN+rVV10's structures, and not those methods' own minima or saddles. RPBE has no dispersion term, so can put a state that dispersion binds, as it does a large adsorbed molecule, far too high.", "search": "Each changed surface was searched with the potential PET-MAD-S 1.6, learned from r²SCAN without spin, with D3(BJ) added, in 480 to 912 relaxations from random starts, short hot dynamics, ligands placed anew, hops of anions and hops of protons. Only forms in which every ligand is whole and bonded to the reacting atom, and no other metal atom has moved by over 1.6 Å, were counted. Those counts include a deeper search, from new starts and with more moves of anions, for the surface with 3 Cl on its La atom and 3 H on its O atoms, the surface with 3 Cl and 1 CO on its La atom and 3 H on its O atoms and the surface without its La atom and with 3 H in its place. Some of its starts had the Cl and OH where other ligands' searches had put them. The vacancy was also searched without the limit on moves, which gained 0.1 eV at most. Molecules' shapes and spins were searched with the learned potential OrbMol-v2. DFT relaxed the lowest one or few of each, and its own lowest is given. A lower form may exist.", "crystal": "The bulk crystal is La₂O₃ in the space group P-3m1, relaxed in r²SCAN+rVV10, with a 6×6×3 mesh of k-points."}, "known_errors": ["This sort of step hasn't been checked against measurements on surfaces.", "A search with twice the effort and another seed led DFT to a form of one of the changed surfaces over 0.1 eV lower in 11 of 46 repeated cases (by up to 1.33 eV). Those repeats were made without any deeper search. On halides, slabs with 1.5 to 2.1 times the atoms changed 12 cases' energies by 0.076 eV on average (2.1% of their mean size), and by at most 0.22. VASP, on the same structures and where it found the same total moments, changed 26 cases' energies by 0.035 eV on average (1.3% of their mean size), and by at most 0.18. A finer k-mesh changed 24 cases' energies by 0.007 eV on average (0.2% of their mean size), and by at most 0.08.", "With two or more ligands on the atom, one search alone can miss a far lower form. ", "Molecules and crystals passed our check of the changes between like cases, against measured or tabulated enthalpies, which include the vibrations that these energies lack. r²SCAN+rVV10's mean errors, with their shares of the enthalpies' mean size, were 0.17 eV (5%) for 19 sublimations of halides, 0.10 eV (9%) for 13 gaseous dimers and adducts, 0.31 eV (33%) for 9 gas reactions that each exchange two to four F for Cl (half of it from InF₃ alone) and 0.33 eV (35%) for 4 reactions that form gaseous acetylacetonates. In the first two groups its values mostly lie above the enthalpies. On r²SCAN+rVV10's structures the four shares were 4, 8, 50 and 52% in HSE06-D3(BJ); 11, 10, 39 and 46% in rev-vdW-DF2; 43, 42, 41 and 53% in RPBE; 4, 5, 35 and 24% in ωB97M-V.", "Energies are electronic ones, extrapolated to no smearing, with no zero-point, thermal or entropy terms and no spin–orbit coupling. They hold for this slab and coverage, and the slab's size wasn't varied for this case.", "These are differences between minima. No barrier was calculated, nor any decomposition of the ligands, and each gas is the one written molecule, though some would condense or form larger ones."], "values": [{"quantity": "energy to take up the last ligand", "definition": "[the surface with 3 Cl on its La atom and 3 H on its O atoms] + CO → [the surface with 3 Cl and 1 CO on its La atom and 3 H on its O atoms]", "eV": {"r²SCAN+rVV10": -0.07, "HSE06-D3(BJ)": -0.07, "rev-vdW-DF2": -0.04, "RPBE": 0.27, "ωB97M-V": 0.0}, "agreement": "The 4 methods with dispersion span 0.07 eV. RPBE, without dispersion, has the opposite sign to r²SCAN+rVV10."}, {"quantity": "energy for the atom to leave with its ligands", "definition": "[the surface with 3 Cl and 1 CO on its La atom and 3 H on its O atoms] → [the surface without its La atom and with 3 H in its place] + LaCl₃(CO)", "eV": {"r²SCAN+rVV10": 5.03, "HSE06-D3(BJ)": 5.54, "rev-vdW-DF2": 4.36, "RPBE": 1.99, "ωB97M-V": 5.19}, "agreement": "The 4 methods with dispersion agree on the sign, and span 1.18 eV, or 23% of r²SCAN+rVV10's value. RPBE, without dispersion, has the same sign as r²SCAN+rVV10."}, {"quantity": "energy of the whole removal from this site", "definition": "[the starting surface] + 3 HCl + CO → [the surface without its La atom and with 3 H in its place] + LaCl₃(CO)", "eV": {"r²SCAN+rVV10": -1.53, "HSE06-D3(BJ)": -1.46, "rev-vdW-DF2": -1.36, "RPBE": -1.99, "ωB97M-V": -1.38}, "agreement": "The 4 methods with dispersion agree on the sign, and span 0.17 eV, or 11% of r²SCAN+rVV10's value. RPBE, without dispersion, has the same sign as r²SCAN+rVV10."}, {"quantity": "energy of the whole removal from the bulk crystal", "definition": "[one La atom's share of the bulk crystal] + 3 HCl + CO → LaCl₃(CO) + 1.5 H₂O", "eV": {"r²SCAN+rVV10": 0.0, "HSE06-D3(BJ)": 0.11, "rev-vdW-DF2": 0.03, "RPBE": -0.89, "ωB97M-V": 0.19}, "agreement": "The 4 methods with dispersion span 0.19 eV."}], "notes": ["In the search for the surface with 3 Cl on its La atom and 3 H on its O atoms, the learned potential met a form 0.15 eV below its own lowest, in which a ligand was no longer bonded to the reacting atom, and which DFT didn't calculate. That form was passed over, so the state may be metastable.", "With 3 Cl, 1 of the surface's own O has changed site. That state's energy includes this, on which the methods can differ much.", "In the search for the surface with 3 Cl and 1 CO on its La atom and 3 H on its O atoms, the learned potential met a form 0.35 eV below its own lowest, in which a ligand was no longer bonded to the reacting atom, and which DFT didn't calculate. That form was passed over, so the state may be metastable.", "With 3 Cl and 1 CO, 1 of the surface's own O has changed site. That state's energy includes this, on which the methods can differ much.", "With 3 Cl and 1 CO, a ligand is mainly bonded to a neighbouring La atom."], "states": {"about": "All of these are r²SCAN+rVV10's, unless a key names another method. An atom's number is its place in the cell, and a bonded neighbour is any atom within about 1.3 times the sum of the covalent radii. A slab's gap and edges are those of the whole thin slab at its k-points, surface states and underside included, so they aren't the material's own. Those points omit Γ, so they can overstate even the slab's gap, and serve only to compare states. Where a molecule has no bound empty level, its LUMO is a state of its box. The dipole is the whole cell's, and is positive where its positive end is on top. Numbers differ from state to state. Positions are those of the reacting atom, its ligands and their bonded neighbours, or of the atoms around a vacancy, with the vacuum along +z.", "each": [{"state": "the starting surface", "formula": "La₃₆O₅₄", "bonded_neighbours_Å": {"La78": "O87 2.35, O90 2.35, O86 2.35, O69 2.72, O70 2.72, O72 2.72"}, "bonds_that_tie_it_to_the_surface_Å": {"La78": [2.35, 2.35, 2.35, 2.72, 2.72, 2.72]}, "bader_charges_e": {"La78": 2.09}, "gap_eV": {"r²SCAN+rVV10": 4.45, "HSE06-D3(BJ)": 5.39}, "band_edges_from_the_vacuum_eV": {"r²SCAN+rVV10": {"highest_filled": -5.74, "lowest_empty": -1.29}, "HSE06-D3(BJ)": {"highest_filled": -6.37, "lowest_empty": -0.98}}, "dipole_e_Å": 0.01, "positions_Å": "O69 0.00 6.80 14.16; O70 1.96 10.20 14.16; O72 3.92 6.80 14.16; La78 1.96 7.94 15.67; O86 1.96 5.67 16.27; O87 0.00 9.07 16.27; O90 3.92 9.07 16.27"}, {"state": "the surface with 3 Cl on its La atom and 3 H on its O atoms", "formula": "La₃₆H₃O₅₄Cl₃", "other_starts_relaxed_by_dft_lie_higher_by_eV": [0.1, 0.12, 0.2, 0.24, 0.24, 0.32], "bonded_neighbours_Å": {"La78": "O86 2.33, O72 2.35, O69 2.46, O87 2.63, O70 2.98, Cl96 3.00, Cl92 3.13, Cl94 3.20", "H91": "O87 0.96", "H93": "O90 0.96", "H95": "O88 0.97"}, "bonds_that_tie_it_to_the_surface_Å": {"La78": [2.33, 2.35, 2.46, 2.63, 2.98]}, "ligands'_bonds_to_metal_atoms_Å": ["Cl: Cl92–La74 2.87, Cl92–La75 3.14, Cl92–La78 3.13", "Cl: Cl94–La77 2.92, Cl94–La78 3.20, Cl94–La81 3.02", "Cl: Cl96–La78 3.00, Cl96–La79 2.93"], "rise_from_its_starting_place_Å": 0.26, "bader_charges_e": {"La78": 2.12, "Cl92": -0.77, "Cl94": -0.77, "Cl96": -0.78, "sum over the ligands": -2.33}, "gap_eV": {"r²SCAN+rVV10": 4.1, "HSE06-D3(BJ)": 5.15}, "dipole_e_Å": -0.53}, {"state": "the surface with 3 Cl and 1 CO on its La atom and 3 H on its O atoms", "formula": "La₃₆CH₃O₅₅Cl₃", "other_starts_relaxed_by_dft_lie_higher_by_eV": [0.0, 0.06, 0.31, 0.31, 0.31], "bonded_neighbours_Å": {"La78": "O86 2.33, O72 2.35, O69 2.45, O87 2.60, C97 3.03, Cl95 3.11, Cl93 3.22, Cl91 3.38", "H92": "O90 0.96", "H94": "O88 0.97", "H96": "O87 0.96"}, "bonds_that_tie_it_to_the_surface_Å": {"La78": [2.33, 2.35, 2.45, 2.6]}, "ligands'_bonds_to_metal_atoms_Å": ["Cl: Cl91–La74 2.85, Cl91–La75 3.05, Cl91–La78 3.38", "Cl: Cl93–La77 2.93, Cl93–La78 3.22, Cl93–La81 3.02", "Cl: Cl95–La78 3.11, Cl95–La79 2.85", "CO: C97–La78 3.03"], "rise_from_its_starting_place_Å": 0.42, "bader_charges_e": {"La78": 2.13, "Cl91": -0.76, "Cl93": -0.76, "Cl95": -0.77, "C97": 1.16, "sum over the ligands": -2.33}, "gap_eV": {"r²SCAN+rVV10": 4.1, "HSE06-D3(BJ)": 5.15}, "band_edges_from_the_vacuum_eV": {"r²SCAN+rVV10": {"highest_filled": -6.33, "lowest_empty": -2.23}, "HSE06-D3(BJ)": {"highest_filled": -6.96, "lowest_empty": -1.81}}, "dipole_e_Å": -0.55, "positions_Å": "O69 -0.02 7.53 14.51; O72 3.87 8.54 15.15; La74 0.00 4.25 15.59; La75 -2.05 7.69 15.89; La77 3.89 4.33 15.69; La78 1.83 7.83 16.09; La79 3.99 11.16 15.63; La81 6.04 7.79 15.87; O86 2.04 5.67 15.26; O87 -0.25 9.14 16.94; O88 1.89 12.67 16.71; O90 -3.99 6.27 17.06; Cl91 -0.40 5.98 17.82; H92 -3.96 6.22 18.02; Cl93 4.16 6.37 17.76; H94 2.07 12.36 17.60; Cl95 2.85 10.06 18.01; H96 -0.18 9.15 17.90; C97 1.71 7.59 19.10; O98 1.76 7.48 20.22"}, {"state": "CO", "formula": "CO", "bader_charges_e": {"C1": 1.21}}, {"state": "the surface without its La atom and with 3 H in its place", "formula": "La₃₅H₃O₅₄", "other_starts_relaxed_by_dft_lie_higher_by_eV": [0.25, 0.39, 0.44], "bonded_neighbours_Å": {"H90": "O85 0.96", "H91": "O86 0.96", "H92": "O89 0.96", "O85": "H90 0.96, La77 2.44, La74 2.44", "O86": "H91 0.96, La76 2.44, La75 2.45", "O89": "H92 0.96, La78 2.44, La80 2.45", "O70": "La61 2.47, La78 2.58, La76 2.59, La63 2.83, La60 2.84", "O72": "La62 2.45, La80 2.49, La77 2.66, La63 2.74, La59 2.90", "O69": "La56 2.45, La75 2.50, La74 2.65, La60 2.75, La59 2.90"}, "gap_eV": {"r²SCAN+rVV10": 4.36, "HSE06-D3(BJ)": 5.16}, "dipole_e_Å": 0.13, "positions_Å": "O69 -0.36 6.74 14.15; O70 1.97 10.51 14.17; O72 4.28 6.75 14.15; O85 1.96 5.69 15.98; O86 -0.29 9.24 16.77; O89 4.24 9.26 16.80; H90 1.97 6.66 15.94; H91 0.30 8.89 17.44; H92 3.72 8.95 17.55"}, {"state": "LaCl₃(CO)", "formula": "LaCOCl₃", "bonded_neighbours_Å": {"La1": "Cl2 2.59, Cl4 2.59, Cl3 2.59, C5 2.79"}, "bader_charges_e": {"La1": 2.06, "Cl2": -0.69, "Cl3": -0.69, "Cl4": -0.69, "C5": 1.17}, "homo_lumo_gap_eV": {"r²SCAN+rVV10": 4.43, "HSE06-D3(BJ)": 5.57}, "positions_Å": "La1 8.52 8.47 10.11; Cl2 6.08 8.10 9.32; Cl3 9.96 6.38 10.60; Cl4 9.74 10.60 9.26; C5 9.03 7.66 7.50; O6 9.24 7.33 6.45"}, {"state": "HCl", "formula": "HCl", "bonded_neighbours_Å": {"H1": "Cl2 1.28"}, "bader_charges_e": {"H1": 0.29, "Cl2": -0.29}}, {"state": "H₂O", "formula": "H₂O", "bonded_neighbours_Å": {"H1": "O2 0.96"}, "bader_charges_e": {"H1": 0.57, "O2": -1.14}}]}, "run_times": ["r²SCAN+rVV10 relaxation in our DFT code, with the learned potential PET-MAD choosing the steps, 23 runs (90 to 98 atoms): 78 to 398 s each on 16 vCPUs (AMD EPYC, AMD EPYC 9755, Intel Xeon).", "r²SCAN+rVV10 single point in our DFT code, with a search for lower electronic states, 23 runs (90 to 98 atoms): 146 to 532 s each on 16 vCPUs (AMD EPYC, AMD EPYC 9755, Intel Xeon, Intel Xeon Platinum 8488C).", "search for low forms with the learned potential PET-MAD and D3(BJ), 22 runs (90 to 109 atoms): 793 to 4,721 s each on 16 vCPUs (AMD EPYC, Intel Xeon).", "search for low forms with the learned potential PET-MAD and D3(BJ) (90 atoms): 1,950 s on 32 vCPUs (AMD EPYC).", "rev-vdW-DF2 single point in our DFT code, with a search for lower electronic states, 5 runs (90 to 98 atoms): 117 to 248 s each on 16 vCPUs (AMD EPYC, Intel Xeon).", "RPBE single point in our DFT code, with a search for lower electronic states, 5 runs (90 to 98 atoms): 108 to 167 s each on 16 vCPUs (AMD EPYC).", "HSE06-D3(BJ) single point in our DFT code, with a search for lower electronic states, 3 runs (90 to 92 atoms): 26 to 36 s each on one H200.", "ωB97M-V single point in our DFT code, with a search for lower electronic states, 2 runs (90 to 92 atoms): 84 to 90 s each on one H200.", "a run of our DFT code that needed more memory, 3 runs (92 to 96 atoms): 259 to 2,045 s each on 16 vCPUs (AMD EPYC, Intel Xeon).", "HSE06-D3(BJ) single point in our DFT code, with a search for lower electronic states (96 atoms): 1,262 s on 32 vCPUs (AMD EPYC 9755).", "ωB97M-V single point in our DFT code, with a search for lower electronic states (96 atoms): 1,636 s on 32 vCPUs (AMD EPYC).", "HSE06-D3(BJ) single point in our DFT code, with a search for lower electronic states (98 atoms): 31 s on one H100.", "ωB97M-V single point in our DFT code, with a search for lower electronic states, 2 runs (92 to 98 atoms): 91 to 118 s each on one H100.", "search for a molecule's low forms with the learned potential OrbMol-v2, 4 runs (2 to 6 atoms): 7 to 19 s each on 8 vCPUs (AMD EPYC).", "r²SCAN+rVV10 relaxation of a molecule in our DFT code, with the learned potential OrbMol-v2 choosing the steps, 4 runs (2 to 6 atoms): 11 to 31 s each on 16 vCPUs (AMD EPYC, Intel Xeon).", "r²SCAN+rVV10 single point of a molecule in our DFT code, with a search for lower electronic states, 4 runs (2 to 6 atoms): 32 to 136 s each on 8 vCPUs (AMD EPYC, Intel Xeon).", "rev-vdW-DF2 single point of a molecule in our DFT code, with a search for lower electronic states, 4 runs (2 to 6 atoms): 18 to 61 s each on 8 vCPUs (AMD EPYC).", "RPBE single point of a molecule in our DFT code, with a search for lower electronic states, 4 runs (2 to 6 atoms): 9 to 43 s each on 8 vCPUs (AMD EPYC).", "HSE06-D3(BJ) single point of a molecule in our DFT code, with a search for lower electronic states, 3 runs (2 to 3 atoms): 17 to 20 s each on 8 vCPUs (AMD EPYC).", "ωB97M-V single point of a molecule in our DFT code, with a search for lower electronic states, 3 runs (2 to 3 atoms): 60 to 92 s each on 8 vCPUs (AMD EPYC).", "HSE06-D3(BJ) single point of a molecule in our DFT code, with a search for lower electronic states (6 atoms): 31 s on 16 vCPUs (AMD EPYC).", "ωB97M-V single point of a molecule in our DFT code, with a search for lower electronic states (6 atoms): 90 s on 16 vCPUs (AMD EPYC).", "r²SCAN+rVV10 single point of the bulk crystal in our DFT code, with a search for lower electronic states (5 atoms): 5 s on 16 vCPUs (AMD EPYC).", "rev-vdW-DF2 single point of the bulk crystal in our DFT code, with a search for lower electronic states (5 atoms): 4 s on 16 vCPUs (AMD EPYC).", "RPBE single point of the bulk crystal in our DFT code, with a search for lower electronic states (5 atoms): 5 s on 16 vCPUs (AMD EPYC).", "HSE06-D3(BJ) single point of the bulk crystal in our DFT code, with a search for lower electronic states (5 atoms): 13 s on one H200.", "ωB97M-V single point of the bulk crystal in our DFT code, with a search for lower electronic states (5 atoms): 15 s on one H200."]}